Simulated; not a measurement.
{"formula": "InCl3", "space_group": "R-3", "property": "effective masses", "method": {"name": "r²SCAN+rVV10 without spin–orbit coupling or phonons, as the bare bands' conductivity masses, averaged over each edge's carriers at 300 K", "program": "The DFT code and BoltzTraP2 26.3.1", "known_error": "We have no test on bands as narrow as its holes', whose masses depend strongly on the functional, and whose real carriers often hop as small polarons, while in our tests the electrons' masses of 12 semiconductors were 8% off HSE06's."}, "notes": ["A carrier's mass is the harmonic mean over directions.", "The distance to the next band is the least at one k-point, among the states within 0.1 eV of the edge.", "Coordinates of k are in the reciprocal axes of the conventional cell.", "The remaining notes are on the crystal's structure and ground state.", "The gap of a halide in r²SCAN+rVV10 is typically 25 to 35% too narrow, by our tests."], "values": {"electron_mass_mₑ": 0.57, "electron_masses_by_direction_mₑ": {"in the ab plane": 0.56, "along c": 0.59}, "electron_density_of_states_mass_mₑ": 0.55, "effective_density_of_conduction_states_at_300_K_per_cm3": 1e+19, "conduction_bottom_at": "Γ", "distance_to_the_next_conduction_band_eV": 0.71, "hole_mass_mₑ": 6.2, "hole_masses_by_direction_mₑ": {"in the ab plane": 6.1, "along c": 6.4}, "hole_density_of_states_mass_mₑ": 21, "effective_density_of_valence_states_at_300_K_per_cm3": 2.5e+21, "valence_top_at": "near k = (0.29, −0.12, 0.27)", "distance_to_the_next_valence_band_eV": 0.0}, "structure": {"cell": {"a": 6.402, "c": 17.746}, "sites": [["In", "6c", 0, 0, 0.1664], ["Cl", "18f", 0.0008, 0.3511, 0.4189]], "relaxed_in": "r²SCAN+rVV10", "starting_structure": "a calculated one from the Open Quantum Materials Database"}, "ground_state": {"method": "r²SCAN+rVV10", "program": "dft", "energy_above_hull_meV_per_atom": 0, "magnetic_order": "none"}, "run_times": {"this_property": ["r²SCAN+rVV10 single point with band energies, 3 runs (8 atoms, 4×4×4 k-mesh): from 7 s (bands at 1 k-point) to 14 s (bands at 56 k-points) on 4 vCPUs (Intel Xeon), summing to 30 s.", "r²SCAN+rVV10 single point with band energies, 4 runs (8 atoms, 4×4×4 k-mesh): from 6 s (bands at 260 k-points) to 15 s (bands at 320 k-points) on 16 vCPUs (Intel Xeon), summing to 43 s.", "BoltzTraP2, band interpolation and Boltzmann transport (8 atoms, 10 bands, 584 irreducible k-points): 32 s on 4 vCPUs (AMD EPYC).", "Together these used 16 vCPU-minutes."]}}